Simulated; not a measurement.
{"defect": "a dangling bond on O, backed by two Al", "passivant": "Cl in place of the O", "place": "2.0 Å into the amorphous Al₂O₃ from interface 2, monolayer MoS₂ over amorphous Al₂O₃", "stack": "amorphous Al₂O₃ on monolayer MoS₂", "series": ["one dangling bond's passivants (at H210, a dangling bond on O, backed by two Al) in a stack of amorphous Al₂O₃ on monolayer MoS₂, by the passivant", "Cl in place of the O on the dangling bonds in a stack of amorphous Al₂O₃ on monolayer MoS₂"], "model": "The clean cell has 210 atoms and is 12.7 × 11.0 Å in the plane. It repeats 6 Å of monolayer MoS₂ and 13 Å of amorphous Al₂O₃, with no vacuum. The periodic stack alternates unstrained monolayer MoS₂ with amorphous Al₂O₃, whose outermost O atoms are 11 Å apart, across van der Waals gaps. The oxide's faces have 2.9 hydroxyl groups per nm². The oxide was melted and quenched alone, between flat walls, on the learned potential NEP89, and then annealed on the learned potential PET-MAD, while a restraint kept the film from polarising along the normal. This one was chosen from 8 that r²SCAN+rVV10 relaxed, by their energies, gaps, built-in fields and odd coordinations. r²SCAN+rVV10 aged it by keeping whichever of 168 local disturbances lowered it, and relaxed its atoms and its period. It is one model of many possible local structures. The disorder of so small a cell leaves a built-in field of about 0.4 V/nm in the film, in HSE06, which shifts its levels with depth.", "method": "Plane-wave PAW DFT in our DFT code, with waves that fade out about a cutoff of 510 eV and end at 561, the one k-point (¼, ¼, ¼) and 0.01 eV of Gaussian smearing. The meta-GGA r²SCAN and the screened hybrid HSE06 each relaxed all the atoms, at a fixed lattice. In this stack r²SCAN has rVV10 and HSE06 has D3(BJ), and the others have no dispersion. In the model that corrects for periodic images, the sheet has its bulk crystal's permittivities over one layer's spacing, and a further 0.6 Å of vacuum, with smoothed edges, parts it from the insulator on each side. That width was fitted to the far atoms' potentials in 58 charged states of such stacks with glasses, and in five with h-BN. The learned potential PET-MAD, which knows no charge, relaxed 11 starts of the bare defect and 13 with the passivant, and proposed their forms. Rough neutral single points, and then the relaxed states' orbitals, suggested which charges could be stable with the Fermi level between about -1.1 and 3.7 eV on HSE06's scale below. No charge past ±4 was tried, nor past ±2 in a cell that differs from the clean one only by an O atom or an added H. r²SCAN relaxed the likeliest forms, and any that were built by rule, with the charge +1, 0 or −1 when bare and 0 with the passivant. HSE06 relaxed the lowest of them, and further starts. Each charge's lowest state was then solved again with a free spin and a search for lower electronic states. A charge counts only if it stays at the defect, and its periodic images are removed by this study's own solution of Komsa and Pasquarello's model for layered dielectrics. The single points are only of the charges that HSE06 holds. So small a cell can't show a shallow level. A layer's band edges are calculated apart, in the same functional on a k-mesh, and lined up by the potential at its inner atoms. They are the bulk material's, and lack a thin layer's confinement, though a monolayer's are those of the lone sheet. A crystal's have r²SCAN's shift from spin–orbit coupling, which nothing else has, and a glass's lie in the tails of its bands. No energy has vibrations or temperature.", "known_errors": "Against 10 measured activation energies of H₂'s reaction with dangling bonds and of the H's loss, with zero-point terms, HSE06 was 0.35 eV off on average (16% of their size). That missed our marks, but beat predicting no change between like cases. The others' mean misses were: HISS 0.36 eV (17%), r²SCAN 0.39 eV (18%). At the Si and Ge of a channel, its barriers counted from H₂ in the gas were on average 0.33 eV too low (21%), and its energies to free an H atom 0.48 eV too high (18%). Some of the measured barriers count from H₂ dissolved in the oxide, which could move that first error by 0.1 eV (6%) either way. Those are all in Si, SiGe, SiC or SiO₂, and no other material's, passivant's or step's energy was checked. r²SCAN's anharmonic X–H stretches were on average 2.6% from 12 measured ones, some of them on free surfaces. That failed our check, as it did no better between like cases than predicting no change. Against 10 measured levels of dangling bonds at Si and SiC under SiO₂, HSE06 was 0.58 eV off on average (28% of the gap). That failed our check, as it did no better between like cases than predicting no change. On Si its +1/0 levels were on average 0.31 eV too low (28%), and its 0/−1 levels 0.13 eV too high (12%). On SiC those of a C adatom over a second-layer C, which may not be the measured centre, were 2.01 eV too high (62%). Against 46 measured levels of main-group defects in bulk crystals, placed in the middle of such stacks' channels, HSE06 gave a value for 43, and was 0.13 eV off on average (7% of the gap). That missed our marks, but beat predicting no change between like cases. Against 24 measured levels of transition metals placed likewise, HSE06 was 0.18 eV off on average (13% of the gap). That passed our check. Against 9 measured levels in insulators, which are less surely assigned, HSE06 gave a value for 7, and was 0.54 eV off on average (8% of the insulator's calculated gap), mostly too low. That missed our marks, but beat predicting no change between like cases. Against 36 measured valence offsets at insulators, HSE06 was 0.73 eV off on average (36% of their size), mostly too low. That missed our marks, but beat predicting no change between like cases. HSE06's isotropic hyperfine couplings were a median of 22% from 9 measured ones. That missed our marks, but beat predicting no change between like cases. This stack's HSE06 barrier for holes from MoS₂ into amorphous Al₂O₃, as a mean over its interfaces, is 2.48 eV (75%) under one laboratory's measurement, which was probably on sapphire. A 4×4 k-mesh moved r²SCAN's formation energies of seven defects by up to 0.03 eV (about 1%) in a stack on Si that is 12 Å wide, and a Si vacancy's by 0.18 eV (about 5%) in one of 11 Å. The search for forms had one round unless the method says two, and it can miss a lower one, above all in a glass. After one round, a harder search put some charge over 0.1 eV lower in r²SCAN in 18 of 70 random defects, by 0.55 eV on average (19% of those formation energies) and up to 1.3. After two, a third round did so in 8 of 50 others, by 0.47 eV on average (23% of those formation energies) and up to 1.0. A state with fewer than two unpaired electrons had our DFT code's light search for lower electronic states, and its standard one lowered none of 180 such states. In 139 defects, VASP's r²SCAN levels on the same structures differed by 0.02 eV on average (0.8% of the first layer's HSE06 gap). In 73 cases drawn at random, a wider search from another seed found a passivated form over 0.1 eV lower in r²SCAN for 21, by up to 3.44 eV (74% of its binding energy). In 69 cases, VASP's r²SCAN binding energy on the same structures differed by 0.03 eV on average (0.5%).", "notes": ["Where a charge has rebonded, that goes into its binding and reaction energies too.", "Bare: In HSE06's charge +1 every held start rebonded, so that the defect left the site at which it was made, or spread into the glass. A level to a charge that stayed includes that rearrangement, which needn't be undone when the carrier returns.", "Bare: The defect may have further levels in its own layer's wider gap, since a charge whose orbital lies in the bands of monolayer MoS₂ can't be kept on it here.", "With the passivant: No other charge was run, as no form had an orbital at the defect that could take one in that range. This cell can't show a shallow level.", "With the passivant: The defect may have further levels in its own layer's wider gap, since a charge whose orbital lies in the bands of monolayer MoS₂ can't be kept on it here."], "conventions": "Edges, levels and orbitals count from each functional's own valence edge of monolayer MoS₂, where that layer comes nearest to the bare defect. A built-in field makes that edge vary with depth, which moves any energy that changes the charge. A binding energy is what it takes to remove the passivant, and a reaction energy is negative where passivation gives energy off. An energy at an edge or at mid-gap has the Fermi level there in monolayer MoS₂, and each defect in its lowest held charge. Atoms keep their numbers in the clean stack, added ones follow those, and z runs across the layers. Each near atom is at its periodic image nearest the defect, so a bond may cross the cell's edge. An IAO charge is an atom's charge in our DFT code's intrinsic atomic orbitals.", "band_edges_eV": {"HSE06": {"monolayer MoS₂": {"valence": 0.0, "conduction": 2.12}, "amorphous Al₂O₃": {"valence": -1.04, "conduction": 4.4}}, "HISS": {"monolayer MoS₂": {"valence": 0.0, "conduction": 2.14}, "amorphous Al₂O₃": {"valence": -1.57, "conduction": 4.94}}, "TASK": {"monolayer MoS₂": {"valence": 0.0, "conduction": 1.76}, "amorphous Al₂O₃": {"valence": -0.5, "conduction": 5.62}}, "r²SCAN": {"monolayer MoS₂": {"valence": 0.0, "conduction": 1.73}, "amorphous Al₂O₃": {"valence": -0.55, "conduction": 3.74}}}, "reaction_energy_at_mid-gap_eV": {"exchanging atoms with Cl₂ molecules and O₂ molecules": {"HSE06": -0.73, "HISS": -0.47, "r²SCAN": -0.28}}, "effect on the gap of monolayer MoS₂": {"bare, it has a deep level in the gap, with a charge that has rebonded; with the passivant, it is neutral across the gap": ["HSE06", "HISS"], "bare, it has a deep level in the gap; with the passivant, it is neutral across the gap": ["r²SCAN"]}, "lowest_held_charges_as_the_Fermi_level_rises_through_that_gap": {"bare": {"HSE06": ["+1", "0", "−1"], "HISS": ["+1", "0", "−1"], "TASK": ["0", "−1"], "r²SCAN": ["0", "−1"]}, "passivated": {"HSE06": ["0"], "HISS": ["0"], "r²SCAN": ["0"]}}, "charge_transition_levels_eV": {"bare": {"+1/0": {"HSE06": 0.24, "HISS": 0.38, "TASK": -0.57}, "0/−1": {"HSE06": 0.56, "HISS": 0.56, "TASK": 0.21, "r²SCAN": 0.33}}, "passivated": "No deep level was found."}, "agreement_of_the_functionals": {"all_give_the_reaction_with_the_elements_one_sign": true, "all_give_one_effect_on_the_gap": false}, "bare_at_mid-gap_in_HSE06": [{"charge": "−1", "net_spin_moment_mu_B": 0, "atoms": [{"atom": "O123", "bonds_angstrom": {"Al53": 1.716, "Al55": 1.779}, "bond_angles_degrees": [125.5], "iao_charge": -0.97, "iao_charge_in_the_clean_stack": -0.79}], "largest_move_of_a_host_atom_angstrom": {"within 5 Å": 0.19, "beyond": 0.28}, "localised_orbitals": [{"eV": -0.34, "spin": "both", "filling": 1.0, "share_on_the_near_atoms": 0.4, "largest_shares": {"O123": 0.21, "O197": 0.08, "O194": 0.05, "Mo29": 0.03}}, {"eV": -0.05, "spin": "both", "filling": 1.0, "share_on_the_near_atoms": 0.9, "largest_shares": {"O123": 0.45, "O189": 0.25, "O197": 0.07}}], "included_correction_for_periodic_images_eV": 0.14}], "passivated_in_HSE06": [{"charge": "0", "net_spin_moment_mu_B": 0, "atoms": [{"atom": "Cl211", "bonds_angstrom": {"Al53": 2.2, "Al55": 2.478}, "bond_angles_degrees": [101.6], "iao_charge": -0.24}], "new_bonds_angstrom": {"Al53–Cl211": 2.2, "Al55–Cl211": 2.48}, "largest_move_of_a_host_atom_angstrom": {"within 5 Å": 0.23, "beyond": 0.22}, "included_correction_for_periodic_images_eV": 0.0, "near_atoms_angstrom": {"Cl211": [0.0, 0.0, 0.0], "Al53": [-0.47, -1.85, -1.09], "Al55": [1.21, 1.3, -1.73], "O162": [-0.18, 2.49, -1.49], "O189": [2.29, -0.15, -1.87], "O188": [-2.37, -1.71, -1.0], "O194": [0.03, -1.5, -2.73], "S40": [-1.0, 0.25, 2.99], "O197": [0.33, -3.25, -0.64], "O169": [-2.97, 1.38, -1.09], "Al95": [-3.1, -0.28, -1.77], "S47": [2.16, 0.25, 2.95], "O161": [2.25, 2.67, -1.17], "Al84": [-1.86, 2.6, -1.87], "O172": [1.04, 1.11, -3.53], "Al78": [1.52, -0.66, -3.53], "S37": [0.58, -2.49, 2.96]}}], "run_times": ["r²SCAN relaxation in our DFT code, 8 runs (209 to 210 atoms): 71 to 590 s each on 16 vCPUs (AMD EPYC, AMD EPYC 9755, Intel Xeon, Intel Xeon 6975P-C).", "search of the defect's forms with the learned potential PET-MAD, 2 runs (209 atoms): 131 to 139 s each on 16 vCPUs (Intel Xeon).", "r²SCAN single point with a search for lower states in our DFT code, 3 runs (209 to 210 atoms): 210 to 668 s each on 16 vCPUs (AMD EPYC, Intel Xeon, Intel Xeon 6975P-C).", "r²SCAN rough single points on the proposed forms in our DFT code, 3 runs (209 atoms): 36 to 68 s each on 16 vCPUs (AMD EPYC).", "HSE06 relaxation in our DFT code, 4 runs (209 to 210 atoms): 489 to 2,404 s each on 16 vCPUs (AMD EPYC, AMD EPYC 9755, Intel Xeon).", "HSE06 single point with a search for lower states in our DFT code (210 atoms): 40 s on one H200.", "HSE06 single point with a search for lower states in our DFT code, 3 runs (209 atoms): 1,588 to 2,762 s each on 16 vCPUs (Intel Xeon).", "HISS single point with a search for lower states in our DFT code, 3 runs (209 atoms): 1,216 to 4,020 s each on 16 vCPUs (AMD EPYC, Intel Xeon).", "HISS single point with a search for lower states in our DFT code (210 atoms): 93 s on one H200.", "TASK single point with a search for lower states in our DFT code, 4 runs (209 to 210 atoms): 315 to 615 s each on 16 vCPUs (AMD EPYC, Intel Xeon).", "r²SCAN relaxation in our DFT code, 5 runs (209 to 210 atoms): 14 to 18 s each on one H100.", "r²SCAN single point with a search for lower states in our DFT code (209 atoms): 18 s on one H100.", "HSE06 relaxation in our DFT code (209 atoms): 18 s on one H100.", "HSE06 single point with a search for lower states in our DFT code (209 atoms): 36 s on one H100.", "HISS single point with a search for lower states in our DFT code (209 atoms): 57 s on one H100."]}